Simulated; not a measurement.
{"formula": "Sr2TaO3N", "space_group": "Immm", "property": "effective masses", "method": {"name": "r²SCAN without spin–orbit coupling or phonons, as the bare bands' conductivity masses, averaged over each edge's carriers at 300 K", "program": "The DFT code and BoltzTraP2 26.3.1"}, "notes": ["A carrier's mass is the harmonic mean over directions.", "The distance to the next band is the least at one k-point, among the states within 0.1 eV of the edge.", "Spin–orbit coupling on its heavy atoms can change the masses markedly.", "Values are capped at 50 mₑ. A heavier mass is only rough, and the interpolation's noise can make it far too light."], "caution": "Some of these results are doubtful; see the notes after them.", "values": {"electron_mass_mₑ": 0.3, "electron_masses_by_direction_mₑ": {"along b": 0.16, "along a": 0.27, "along c": "over 50"}, "electron_density_of_states_mass_mₑ": 1.0, "effective_density_of_conduction_states_at_300_K_per_cm3": 2.6e+19, "conduction_bottom_at": "Γ", "distance_to_the_next_conduction_band_eV": 1.04, "hole_mass_mₑ": 0.4, "hole_masses_by_direction_mₑ": {"along b": 0.15, "along a": 1.2, "along c": 15}, "hole_density_of_states_mass_mₑ": 1.1, "effective_density_of_valence_states_at_300_K_per_cm3": 2.9e+19, "valence_top_at": "Γ", "distance_to_the_next_valence_band_eV": 0.89}, "structure": {"cell": {"a": 4.004, "b": 4.054, "c": 12.662}, "sites": [["Sr", "4i", 0, 0, 0.3547], ["Ta", "2a", 0, 0, 0], ["O", "2b", 0, 0.5, 0.5], ["O", "4i", 0, 0, 0.1605], ["N", "2d", 0.5, 0, 0.5]], "relaxed_in": "r²SCAN", "starting_structure": "a calculated one from the Materials Project"}, "ground_state": {"method": "r²SCAN", "program": "dft", "energy_above_hull_meV_per_atom": 46, "magnetic_order": "none"}, "notes_on_the_results": {"notes": ["Electrons, whose edge lies at Γ: 0.16 mₑ along b, 0.27 along a and 190 along c, with a harmonic mean of 0.30. Their density-of-states mass, with all bands and valleys, is 1.03 mₑ. At the edge's own wavevector, the next band lies 1.13 eV higher. Among the states within 0.1 eV of the edge, that vertical distance falls to about 1.04 eV.", "The gap of these bands, 1.07 eV, is well under HSE06's with spin–orbit coupling, 1.82, so a light band's mass is probably too light.", "The remaining notes are on the crystal's structure and ground state.", "The crystal lies 46 meV per atom above another structure of this formula, one from OQMD in space group Cmcm.", "At its size, the gap in r²SCAN is typically 20 to 40% too narrow, by our tests, and can be under half the real one."], "on_the_method": {"known_error": "These bands' gap is far from HSE06's, which our tests don't cover, and a light band's mass can then be off by a factor of two or more."}}, "run_times": {"this_property": ["r²SCAN single point with band energies, 4 runs (7 atoms, 120 k-points): from 6 s (bands at 85 k-points) to 9 s (bands at 248 k-points) on 4 vCPUs (AMD EPYC), summing to 32 s.", "r²SCAN single point with band energies, 2 runs (7 atoms, 120 k-points, bands at 320 k-points): 5 to 6 s each on 16 vCPUs (AMD EPYC).", "BoltzTraP2, band interpolation and Boltzmann transport (7 atoms, 2 bands, 551 irreducible k-points): 31 s on 4 vCPUs (AMD EPYC).", "Together these used 7.1 vCPU-minutes."]}}